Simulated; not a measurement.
{"formula": "ZnS", "space_group": "P3m1", "property": "band gap under pressure", "method": {"name": "r²SCAN, from cells of slightly less and more volume with the shape and atoms relaxed, at 0 K", "program": "dft", "known_error": "In our tests of r²SCAN on nine mostly stiff crystals without moments, the gap's dE/d ln V was on average 1.0 eV from the measured one and its dE/dP 7 meV per GPa, though a soft crystal's error per GPa can be many times that."}, "notes": ["The remaining notes are on the crystal's structure and ground state.", "The gap in r²SCAN is typically 20 to 30% too narrow, by our tests."], "values": {"gap_slope_with_pressure_meV_per_GPa": 58.8, "gap_slope_with_log_volume_eV": -4.62, "least_direct_gap_slope_with_log_volume_eV": -4.62, "hydrostatic_bulk_modulus_GPa": 78.5}, "measured": ["Measured on ZnS (phase not stated): bulk modulus 76.9 GPa.", "Measured on ZnS (sphalerite, F-43m): bulk modulus 77.1 GPa (298 K, adiabatic, from single-crystal constants).", "Measured on ZnS (cubic, F-43m): bulk modulus 77.1 GPa.", "Measured on ZnS (phase not stated): pressure slope of the gap 57 meV/GPa (direct gap).", "Measured on ZnS (zinc-blende, F-43m): pressure slope of the gap 63.5 meV/GPa (298 K, direct gap, linear coefficient of quadratic fit, optical absorption).", "Measured on ZnS (phase not stated): pressure slope of the gap 64 meV/GPa (linear coefficient)."], "structure": {"cell": {"a": 3.809, "c": 43.621}, "sites": [["Zn", "1a", 0, 0, 0], ["Zn", "1a", 0, 0, 0.143], ["Zn", "1a", 0, 0, 0.286], ["Zn", "1a", 0, 0, 0.5715], ["Zn", "1a", 0, 0, 0.7145], ["Zn", "1b", "1/3", "2/3", 0.0714], ["Zn", "1b", "1/3", "2/3", 0.2145], ["Zn", "1b", "1/3", "2/3", 0.4288], ["Zn", "1b", "1/3", "2/3", 0.643], ["Zn", "1b", "1/3", "2/3", 0.8572], ["Zn", "1c", "2/3", "1/3", 0.3573], ["Zn", "1c", "2/3", "1/3", 0.5002], ["Zn", "1c", "2/3", "1/3", 0.7858], ["Zn", "1c", "2/3", "1/3", 0.9287], ["S", "1a", 0, 0, 0.0535], ["S", "1a", 0, 0, 0.1966], ["S", "1a", 0, 0, 0.3395], ["S", "1a", 0, 0, 0.625], ["S", "1a", 0, 0, 0.7679], ["S", "1b", "1/3", "2/3", 0.125], ["S", "1b", "1/3", "2/3", 0.2681], ["S", "1b", "1/3", "2/3", 0.4824], ["S", "1b", "1/3", "2/3", 0.6966], ["S", "1b", "1/3", "2/3", 0.9108], ["S", "1c", "2/3", "1/3", 0.4108], ["S", "1c", "2/3", "1/3", 0.5537], ["S", "1c", "2/3", "1/3", 0.8393], ["S", "1c", "2/3", "1/3", 0.9822]], "relaxed_in": "r²SCAN", "starting_structure": "a calculated one from the Materials Project"}, "ground_state": {"method": "r²SCAN", "program": "dft", "energy_above_hull_meV_per_atom": 0, "band_gap_eV": 2.73, "magnetic_order": "none"}, "notes_on_the_results": {"notes": ["With 2% less and more volume (steps of 0.02 in ln V), and the shape and atoms relaxed, the pressure changes by +1.64 and −1.50 GPa, which is a bulk modulus of 78.5 GPa. Each 1% of volume changes a by 0.34% and c by 0.32%.", "The r²SCAN gap changes by +93 meV when squeezed and by −92 meV when stretched, so dE/d ln V is −4.62 eV and dE/dP is 58.8 meV per GPa.", "The gap stays direct, so the least direct gap has nearly the same slope."]}, "run_times": {"this_property": ["r²SCAN relaxation in a fixed cell, 5 runs (28 atoms, 100 k-points): from 18 s (1 step) to 43 s (4 steps) on 16 vCPUs (AMD EPYC), summing to 2.4 min.", "r²SCAN single point with band energies, 3 runs (28 atoms, 36 k-points, bands at 19 k-points): 13 to 21 s each on 16 vCPUs (AMD EPYC), summing to 50 s.", "Together these used 51 vCPU-minutes."]}}